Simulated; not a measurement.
{"formula": "Ca2Pd2Ga3", "space_group": "C2/m", "property": "plasma frequency and Fermi velocity", "method": {"name": "r²SCAN", "program": "The DFT code and BoltzTraP2 26.3.1", "known_error": "In our tests on 28 metals, its plasma frequencies missed the measured ones by 13% in the median and were mostly too high, most of all in the magnets Fe and FeSn, at 1.7 and 2.6 times the measured."}, "notes": ["BoltzTraP2 interpolated the bands from 1016 irreducible k-points. The sums over the Fermi surface are at 300 K, without spin–orbit coupling. The plasma frequency is Drude's, unscreened. All electrons are taken to have one mean free path λ, which isn't calculated. Correlations that make electrons heavier are left out."], "structure": {"cell": {"a": 10.429, "b": 4.148, "c": 7.268, "beta": 117.06}, "sites": [["Ca", "4i", 0.3589, 0, 0.2347], ["Pd", "4i", 0.3729, 0, 0.7973], ["Ga", "2a", 0, 0, 0], ["Ga", "4i", 0.1456, 0, 0.4443]], "relaxed_in": "r²SCAN", "starting_structure": "a calculated one from the Alexandria database"}, "values": {"plasma_frequency_eV": 4.14, "rms_fermi_velocity_1e5_m_per_s": 5.99, "resistivity_times_mean_free_path_1e-16_ohm_m2": 19.3, "lowest_plasma_frequency_eV": 3.31, "highest_plasma_frequency_eV": 4.92, "resistivity_times_mean_free_path_along_best_axis_1e-16_ohm_m2": 15.5, "resistivity_times_mean_free_path_along_worst_axis_1e-16_ohm_m2": 26.7}, "ground_state": {"method": "r²SCAN", "program": "dft", "energy_above_hull_meV_per_atom": 21, "magnetic_order": "none"}, "notes_on_the_results": {"notes": ["The plasma frequency is 4.92 eV along b, 4.01 at 9° from the normal to the ab plane and 3.31 at 9° from a, with a root mean square of 4.14. On their own k-mesh, these sums have 0.36 states per eV and atom at the Fermi level.", "The resistivity times λ is 15.5 × 10⁻¹⁶ Ω m² along b, 18.7 at 11° from the normal to the ab plane and 26.7 at 11° from a, with a harmonic mean of 19.3."]}, "run_times": {"this_property": ["r²SCAN single point with band energies, 5 runs (7 atoms, 360 k-points): from 9 s (bands at 144 k-points) to 18 s (bands at 1,016 k-points) on 16 vCPUs (AMD EPYC), summing to 72 s.", "BoltzTraP2, band interpolation and Boltzmann transport, 3 runs (7 atoms, 5 bands): from 8 s (144 irreducible k-points) to 13 s (1,016 irreducible k-points) on 4 vCPUs (AMD EPYC), summing to 30 s.", "Together these used 21 vCPU-minutes."]}}